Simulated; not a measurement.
{"formula": "Li2UF6", "space_group": "P-31m", "property": "band gap", "method": {"name": "HSE06, without phonons or spin–orbit coupling", "program": "dft", "known_error": "We have no test on such magnets, and in our tests on four magnetic dioxides of actinides HSE06 missed the measured gap by 0.3 eV on average."}, "notes": ["HSE06's band edges were sought on its k-mesh, at points where the ground state's bands lie at or near their edges, and where its own levels pointed to a narrower gap. So a place that symmetry doesn't fix is usually taken from those bands, and is only rough.", "Spin–orbit coupling, which is left out, splits a partly filled f shell, and may change this gap markedly.", "Coordinates of k are in the reciprocal axes of the conventional cell.", "The remaining notes are on the crystal's structure and ground state.", "The ground state's moments on uranium are the spins alone, without the orbital moments that spin–orbit coupling brings. The real moments on uranium, and their order, may be quite different, or they may vanish.", "r²SCAN+U can choose the wrong magnetic order, or give one to a crystal that really has none."], "caution": "The crystal's structure or ground state is in some doubt; see the notes after the results.", "structure": {"cell": {"a": 5.029, "c": 4.955}, "sites": [["Li", "2c", "1/3", "2/3", 0], ["U", "1b", 0, 0, 0.5], ["F", "6k", 0.3471, 0, 0.2296]], "relaxed_in": "r²SCAN+U (U = 1 eV on uranium)", "starting_structure": "a calculated one from the Alexandria database"}, "values": {"band_gap_eV": 3.66, "gap_type": "direct", "valence_top_at": "near k = (0.64, −0.32, 0.43)", "conduction_bottom_at": "near k = (0.64, −0.32, 0.43)", "least_direct_gap_eV": 3.66, "band_gap_with_spin_orbit_eV": null, "sizes_of_the_largest_moments_within_atomic_spheres_μB": {"U": 1.68}}, "ground_state": {"method": "r²SCAN+U", "program": "dft", "energy_above_hull_meV_per_atom": 21, "band_gap_eV": 2.23, "band_gap_with_spin_orbit_eV": 1.87, "magnetic_order": "ferromagnetic", "kind_of_order_is_decided_in_this_method": false}, "notes_on_the_results": {"notes": ["Both edges belong to the majority spin.", "The conduction bands are as low at a point near k = (0.54, −0.25, 0.3), to within 0.01 eV.", "HSE06 with spin–orbit coupling isn't set up here for magnets. The change that the coupling makes in r²SCAN+U would leave a gap of 3.30 eV, but what it does to this partly filled shell there needn't hold in HSE06.", "The remaining notes are on the crystal's structure and ground state.", "The magnetic order is undecided, since the lowest states are too close to rank with confidence."]}, "run_times": {"this_property": ["HSE06 single point with band energies, 2 runs (9 atoms, 80 k-points, bands at 5 k-points, spin-polarised): 45 to 50 s each on 16 vCPUs (AMD EPYC).", "PBEsol+U single point, 2 runs (9 atoms, 3×3×3 k-mesh, spin-polarised): 3 to 5 s each on 4 vCPUs.", "PBEsol+U search for the lowest filling of the orbitals (9 atoms, 3×3×3 k-mesh, spin-polarised, light settings): 6 s on 4 vCPUs (AMD EPYC).", "Together these used 26 vCPU-minutes."]}}